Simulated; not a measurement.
{"formula": "Y3Mg3Au2Ga", "space_group": "P-62m", "property": "Mössbauer parameters", "of": {"nucleus": "197Au"}, "method": {"name": "r²SCAN", "program": "dft", "known_error": "Those of linear gold(I) were 11 to 38% too small, and those of square-planar gold(III) up to 1.9 mm/s off, most of all where the measured one is near zero."}, "notes": ["Spin–orbit coupling is left out, which can move the gradients at and beside Au. In our tests it moved some heavy elements' by next to nothing, and Bi's in Bi₂Se₃ by over half.", "The line was fitted to shifts from −1.47 to +2.45 mm/s, so one outside that range may be further off."], "structure": {"cell": {"a": 7.582, "c": 4.1}, "sites": [["Y", "3f", 0.413, 0, 0], ["Mg", "3g", 0.7551, 0, 0.5], ["Au", "2d", "1/3", "2/3", 0.5], ["Ga", "1a", 0, 0, 0]], "relaxed_in": "r²SCAN", "starting_structure": "a calculated one from the Open Quantum Materials Database"}, "values": {"sites": {"Au": {"isomer_shift_mm_per_s": null, "quadrupole_splitting_mm_per_s": 1.96, "Vzz_1e21_V_per_m2": 18.5, "asymmetry": 0, "Vzz_axis": "along c"}}}, "ground_state": {"method": "r²SCAN", "program": "dft", "energy_above_hull_meV_per_atom": 46, "magnetic_order": "none"}, "notes_on_the_results": {"notes": ["The parameters are for atoms at rest. Velocities are for the γ ray of 77.3 keV. The splitting has the sign of eQVzz, for the ground level's tabulated quadrupole moment Q of +547 mb (Stone, IAEA, INDC(NDS)-0833, 2021).", "At Au the isomer shift comes out as +6.23 mm/s.", "By Löwdin's projections in the DFT code, Au's d orbitals hold 9.61 electrons, and dxy + dx²−y² − (dxz + dyz)/2 − dz² is +0.02, with z along the axis of Vzz. These counts move charge from anions to cations, so they compare only between sites with like neighbours, and to about 0.03 electron. A positive imbalance makes Vzz more positive, but uneven p orbitals, which aren't counted, often outweigh it.", "The isomer shift is against a source in Pt, from the density at the nucleus by a straight line that is fitted to the measured shifts of 12 sites. It misses those by nearly a fifth of their range, so the shift isn't given as a value."]}, "run_times": {"this_property": ["r²SCAN single point with electric field gradients (9 atoms, 2,420 k-points): 3.4 min on 4 vCPUs (Intel Xeon).", "r²SCAN single point with electric field gradients on a coarser k-mesh as a check (9 atoms, 1,296 k-points): 1.9 min on 4 vCPUs (Intel Xeon).", "r²SCAN single point (9 atoms, 588 k-points): 29 s on 4 vCPUs (AMD EPYC).", "Together these used 23 vCPU-minutes."]}}